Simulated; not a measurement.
{"formula": "BaRh2In5", "space_group": "Immm", "property": "orbital make-up of the electronic states", "method": {"name": "r²SCAN, with Löwdin's projections of the states", "program": "our DFT code", "known_error": "In our tests on 61 crystals, our DFT code and VASP agreed within 0.05 eV on a centre and 1 point on a share nine times in ten, but another choice of orbitals often changes a share by 10 to 60% of itself, and typically moves a centre by 0.1 eV, or by 0.3 for an early metal's d and 0.7 for a metal's p."}, "notes": ["Our DFT code projects the states on free atoms' orbitals, made orthogonal by Löwdin's method, and our own script averages over energy, so counts and shares are approximate.", "A shell's centre is the mean energy of the middle 80% of its filled states, over all its element's atoms, and its marks are the means around their 10% and 90% points. Its count includes its share of the bonds, so a formally empty shell has one too.", "Energies are from the Fermi level, and states are counted down to −12 eV, or −17 for Ba 5p, In 5s and In 5p. A shell may have gaps between its marks, so its centre is a mean and needn't be a level. Weight in a distant band can pull a mark far out, and the centre too.", "Densities of states are of both spins, and are converged to about 5%, except beside narrow peaks and in dips. Those at the Fermi level are averaged over about 0.1 eV, so beside a steep edge they take in its tail.", "The rest of the states lies in shells that aren't named, such as most elements' outer s, or in no orbital, as between the atoms. Most metals' empty p shells aren't projected on, so their neighbours' counts and shares take in part of that weight.", "The empty d shell of Ba is projected on for the shares, and not for the counts.", "The d shell of Ba is wide enough to take in part of the neighbours' states, so its weight at the Fermi level can be too high.", "These states are calculated without spin–orbit coupling, which would split Ba 5p and In 5p."], "values": {"filled_shells": {"Ba 5p": {"electrons_per_atom": 6.0, "centre_eV": -13.66, "lower_mark_eV": -13.8, "upper_mark_eV": -13.3}, "Rh 4d": {"electrons_per_atom": 8.5, "centre_eV": -2.16, "lower_mark_eV": -3.7, "upper_mark_eV": -0.9}, "In 5s": {"electrons_per_atom": 1.1, "centre_eV": -5.54, "lower_mark_eV": -8.2, "upper_mark_eV": -2.0}, "In 5p": {"electrons_per_atom": 2.1, "centre_eV": -2.91, "lower_mark_eV": -7.2, "upper_mark_eV": -0.4}}, "states_at_the_fermi_level_per_eV_per_atom": 0.5, "mean_states_per_eV_per_atom_in_ranges_from_the_fermi_level": {"−1.5 to 0 eV": 0.63, "−0.3 to 0 eV": 0.53, "0 to 0.3 eV": 0.46, "0 to 1.5 eV": 0.36}, "shares_at_the_fermi_level_percent": {"In 5p": 49, "Rh 4d": 29, "Ba 5d": 11, "In 5s": 6, "the rest": 5}, "states_at_the_fermi_level_per_eV_per_atom_of_its_element": {"Ba 5d": 0.43, "Rh 4d": 0.58, "In 5s": 0.045, "In 5p": 0.39}}, "structure": {"cell": {"a": 4.42, "b": 7.799, "c": 11.217}, "sites": [["Ba", "2a", 0, 0, 0], ["Rh", "4j", 0.5, 0, 0.2708], ["In", "2d", 0.5, 0, 0.5], ["In", "8l", 0, 0.1969, 0.3415]], "relaxed_in": "r²SCAN", "starting_structure": "a calculated one from the Alexandria database"}, "ground_state": {"method": "r²SCAN", "program": "our DFT code", "energy_above_hull_meV_per_atom": 23, "magnetic_order": "none"}, "notes_on_the_results": {"notes": ["Within 1.5 eV of the Fermi level the density of states, per eV and atom and averaged over about 0.1 eV, is highest (0.85) at the lower end of that range. Within 1.5 eV of the Fermi level it is lowest (0.28) at +0.75 eV."]}, "run_times": {"this_property": ["Our DFT code, r²SCAN single point with density of states, 2 runs (8 atoms, 9×9×9 k-mesh, 17×17×17 k-mesh for the density of states): 53 to 71 s each on 16 vCPUs (AMD EPYC).", "Of these, the runs added for the analysis of the shells (methods run: r²SCAN) used 19 vCPU-minutes.", "Of these, the runs added for the analysis of the Fermi level (methods run: r²SCAN) used 14 vCPU-minutes.", "A calculation may also rest on runs that weren't added for it."]}}